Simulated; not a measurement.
{"what": "The least recoil energy that knocks H off a surface, as in sputtering and in the ion step of plasma atomic layer etching", "surface": "α-cristobalite SiO₂(101) with 4.9 single silanols per nm²", "kick": "It's given to the H atom, along the outward normal.", "series": "Other records change the material, its ending, the modifier, its coverage, the kicked atoms or the angle.", "method": "Born–Oppenheimer molecular dynamics in plane-wave PAW DFT, with r²SCAN in VASP, a cutoff of 400 eV and no dipole correction. It has Γ alone, Gaussian smearing of 0.08 eV, whose free energy it follows, and the PAW files H, O and Si.", "search": "The kicked atoms are given one common velocity, and the rest start still, at 0 K. Velocity Verlet moves them on VASP's forces, with no thermostat and a time step that keeps each move under about 0.1 Å. As bonds stretch, the electrons are solved again from spin-polarised starts, and a lower state is taken. A trial near the threshold then goes back to about where that state became the lower. The energy that it still gains is added to the outward motion of the kicked atoms and their ligands. A trial ends once the leading atom has turned back, or has come clear, with whatever it carries, by 2.5 Å more than the covalent radii's sum and at least 4 Å, or by 0.8 Å less once it's over the whole slab and pulled by under 0.2 eV/Å. One that does neither in 1.6 ps or 700 steps, or that nears the slab's next image, counts as not leaving. One that is clear counts as leaving if it has energy to spare. That is its kinetic energy along the normal, less the binding that remains and the numerical drift of the total energy, of which a hot molecule, or one with atoms that weren't kicked, is charged only its rise's share. The binding comes from the slab and the fragment calculated apart, each neutral and as it stands. Kicks are tried until one that takes it off and one that doesn't lie within 6%. That assumes that a stronger kick never does less, which can fail where the atom runs into others or can take them with it. Where that seemed likely, a weaker kick was tried too.", "limits": "This is one site and one direction, and counts only the first flight. What leaves is taken to be neutral, and the electrons stay in their lowest state that was found. Their total spin is free to change, which a real flight may be too quick for, and would then cost more. There are no vibrations, which would spread the threshold, and no spin–orbit coupling, which would lower it for a heavy open-shell atom. It isn't the ion energy at which sputtering begins, since an ion passes on only part of its energy, and that has to be turned outwards.", "check_against_measurements": "Three thresholds in r²SCAN were checked against electron-beam damage. A threshold's largest part is the energy to free an atom, which was checked by 24 elements' cohesive energies, without zero-point or spin–orbit terms. In r²SCAN those are a mean of 0.36 eV (6%) off, and the differences between elements 0.51 eV (25%), of which 94% have the right sign. The three thresholds meet the marks that were set beforehand, and those differences miss theirs, of 20%. Neither check has a surface of this sort, so it's unchecked.", "slab": "H₁₆O₆₄Si₃₂, over 163 Å². The slab was cut from the bulk crystal, with two sheets of tetrahedra. Its lowest layers are held at the bulk's places, and their cut bonds are capped with H. Its top was annealed with the learned potential PET-MAD-S 1.6, and r²SCAN+rVV10 then chose among several forms. Its lattice is r²SCAN+rVV10's, from our DFT code. Its free atoms were relaxed in r²SCAN in VASP, to a largest force of 0.03 eV/Å.", "threshold_in_r²SCAN": {"eV": 7.23, "between_eV": [7.039, 7.426], "found": "as the middle of those two kicks, to within 2.7%", "the_H_leaves_just_above_it_as": "H", "ratio_to_the_frozen_removal_energy": 1.3, "note": "After a kick of 7.039 eV, H turns back, with any bonds to the slab stretched far or broken. It then still has 1.2 eV of sideways motion, and wasn't followed further, so it might bounce off, and a kick under this threshold remove it in the end."}, "the_kicked_atoms": {"about": "In r²SCAN, before the kick. Bonds are judged by distance, up to 1.25 times the covalent radii's sum, but none is counted between a compound's cations, and only one for an H on a non-metal. Bader's charges scatter by about 0.1 e between like atoms.", "kicked_mass_Da": 1.0, "depth_of_the_H_under_the_highest_atom_Å": 0.0, "bonds_to_the_rest_Å": {"H–O": [0.97]}, "Bader_charges_e": {"the_kicked_H": 0.68, "mean_of_the_atoms_that_hold_it": {"O": -1.47}}, "the_slab's_gap_on_these_k_points_eV": 6.77}, "frozen_removal_energy": {"about": "The energy to take the kicked atoms far away with every atom frozen, theirs and the slab's, as single points on the r²SCAN structure. The slab and the free atoms are each neutral, and each the lowest that a few starting spins led to. The other methods start from r²SCAN's electronic states, and only rVV10 has long-range dispersion. Nothing relaxes, so it's more than a desorption energy.", "eV": {"r²SCAN": 5.57, "r²SCAN+rVV10": 5.59, "PBEsol": 5.82, "RPBE": 5.35, "HSE06": 5.6}, "the_methods": "agree that it costs energy", "spread_eV": 0.47, "spread_%_of_r²SCAN's": 8.4, "moments_in_r²SCAN_μB": {"free H": 1, "the slab that is left": 1.0}}, "trials_in_r²SCAN": [{"kick_eV": 7.039, "outcome": "the H turned back, while still moving fast sideways", "after_fs": 23, "steps_calculated": 59, "highest_rise_Å": 2.01, "gained_by_changes_of_spin_state_eV": 0.01, "drift_of_the_total_energy_%_of_the_kick": 0.2}, {"kick_eV": 7.426, "outcome": "H leaves", "after_fs": 18, "steps_calculated": 54, "highest_rise_Å": 2.72, "kinetic_energy_along_the_normal_eV": 0.26, "binding_that_remains_eV": 0.03, "spare_eV": 0.22, "gained_by_changes_of_spin_state_eV": 0.03, "drift_of_the_total_energy_%_of_the_kick": 0.1}, {"kick_eV": 8.095, "outcome": "H leaves", "after_fs": 14, "steps_calculated": 47, "highest_rise_Å": 3.04, "kinetic_energy_along_the_normal_eV": 1.16, "binding_that_remains_eV": 0.02, "spare_eV": 1.13, "gained_by_changes_of_spin_state_eV": 0.02, "drift_of_the_total_energy_%_of_the_kick": 0.1}], "the_slowest_flight_that_left": {"about": "In r²SCAN, after the kick of 7.426 eV. The rise, the kinetic energy and the pull are along the normal, for the centre of mass of the kicked atoms with any ligands that hung on them, less any that have broken away. Their moment is that within the PAW spheres, which hold only part of it.", "columns": ["fs", "rise_Å", "kinetic_energy_eV", "the_cell's_potential_energy_eV", "pull_back_eV_per_Å", "moment_μB"], "rows": [[1.46, 0.54, 6.4, 0.95, 4.04, 0.0], [3.12, 1.05, 3.78, 3.09, 5.49, 0.0], [5.22, 1.51, 1.54, 4.67, 3.44, 0.19], [9.16, 2.02, 0.53, 5.32, 0.95, 0.32], [14.97, 2.5, 0.29, 5.59, 0.19, 0.37]], "hardest_pull_eV_per_Å": 5.49, "at_a_rise_of_Å": 0.97, "as_H_comes_clear": {"angle_from_the_normal_deg": 67, "kinetic_energy_of_its_sideways_motion_eV": 1.4, "kinetic_energy_of_the_slab_eV": 0.12, "largest_move_of_an_atom_of_the_slab_Å": 0.18}}, "least_energy_of_a_particle_that_could_give_the_kick": {"about": "By the kinematics of one elastic head-on collision, from the r²SCAN threshold. They hold only for one direct hit from behind the atom, as by an electron that has crossed a thin foil, and aren't thresholds for a plasma's ions.", "an_ion_eV": {"He": 11.3, "Ne": 39.9, "Ar": 75.3, "Kr": 154.0, "Xe": 239.0}, "an_electron_keV": 3.32}, "tests_of_the_method": {"The frozen removal energy in r²SCAN on a shifted 2×2 mesh": {"eV": 5.57, "difference_eV": 0.0, "difference_%": 0.0}}, "structure": {"about": "In Å, with atoms counted from 0.", "cell": [[12.857, 0.0, 0.0], [-2.052, 12.692, 0.0], [0.0, 0.0, 22.3]], "symbols": ["O", "O", "O", "O", "Si", "Si", "Si", "Si", "O", "O", "O", "O", "Si", "Si", "Si", "Si", "O", "O", "O", "O", "O", "O", "O", "O", "Si", "Si", "Si", "Si", "O", "O", "O", "O", "Si", "Si", "Si", "Si", "O", "O", "O", "O", "O", "O", "O", "O", "O", "O", "O", "O", "O", "O", "O", "O", "Si", "Si", "Si", "Si", "O", "O", "O", "O", "Si", "Si", "Si", "Si", "O", "O", "O", "O", "O", "O", "O", "O", "Si", "Si", "Si", "Si", "O", "O", "O", "O", "Si", "Si", "Si", "Si", "O", "O", "O", "O", "H", "H", "H", "H", "H", "H", "H", "H", "O", "O", "O", "O", "H", "H", "H", "H", "O", "O", "O", "O", "H", "H", "H", "H"], "positions": [[7.535, 10.621, 3.332], [5.86, 1.102, 3.332], [11.262, 7.448, 3.332], [2.133, 4.275, 3.332], [8.264, 12.061, 3.355], [6.589, 2.542, 3.355], [-0.866, 8.888, 3.355], [2.862, 5.715, 3.355], [9.266, 0.518, 3.774], [5.539, 3.691, 3.774], [10.942, 10.037, 3.774], [1.812, 6.864, 3.774], [3.929, 9.813, 3.843], [2.254, 0.294, 3.843], [7.656, 6.64, 3.843], [11.383, 3.467, 3.843], [5.402, 9.162, 3.898], [1.675, 12.335, 3.898], [9.129, 5.989, 3.898], [0.0, 2.816, 3.898], [4.058, 11.358, 4.29], [2.383, 1.84, 4.29], [7.785, 8.186, 4.29], [11.512, 5.013, 4.29], [6.907, 9.536, 4.345], [5.232, 0.017, 4.345], [10.634, 6.363, 4.345], [1.505, 3.19, 4.345], [9.48, 12.096, 4.414], [7.806, 2.577, 4.414], [0.351, 8.923, 4.414], [4.078, 5.75, 4.414], [9.104, 1.719, 4.859], [5.377, 4.892, 4.858], [10.779, 11.238, 4.858], [1.65, 8.065, 4.858], [2.952, 9.02, 4.862], [-0.775, 12.193, 4.862], [6.679, 5.847, 4.862], [10.407, 2.674, 4.862], [6.917, 10.164, 5.831], [5.242, 0.643, 5.832], [10.644, 6.991, 5.831], [1.514, 3.818, 5.831], [8.918, 1.162, 6.367], [5.19, 4.335, 6.366], [10.592, 10.679, 6.366], [1.463, 7.508, 6.366], [5.445, 8.54, 7.279], [1.715, 11.713, 7.281], [9.171, 5.366, 7.28], [0.042, 2.193, 7.28], [6.246, 9.946, 7.276], [4.571, 0.426, 7.277], [9.973, 6.773, 7.276], [0.843, 3.6, 7.276], [5.245, 11.169, 7.604], [3.571, 1.65, 7.607], [8.971, 7.995, 7.606], [-0.158, 4.822, 7.607], [9.369, 1.375, 7.912], [5.642, 4.548, 7.911], [11.043, 10.892, 7.911], [1.915, 7.721, 7.911], [10.84, 0.777, 8.182], [7.112, 3.95, 8.181], [-0.343, 10.294, 8.181], [3.386, 7.124, 8.182], [2.023, 9.286, 8.285], [-1.705, 12.458, 8.283], [5.751, 6.114, 8.284], [9.477, 2.94, 8.285], [4.933, 7.496, 8.417], [1.203, 10.668, 8.419], [8.658, 4.322, 8.418], [12.387, 1.149, 8.418], [7.403, 9.96, 8.406], [5.729, 0.439, 8.408], [11.132, 6.788, 8.406], [2.002, 3.614, 8.407], [5.001, 12.273, 8.766], [3.325, 2.757, 8.766], [8.726, 9.101, 8.765], [-0.402, 5.93, 8.765], [8.314, 0.59, 8.856], [4.586, 3.765, 8.856], [9.988, 10.108, 8.855], [0.86, 6.936, 8.855], [8.755, 12.333, 2.0], [7.08, 2.814, 2.0], [-0.375, 9.16, 2.0], [3.353, 5.987, 2.0], [3.405, 9.703, 2.474], [1.73, 0.184, 2.474], [7.132, 6.53, 2.474], [10.859, 3.357, 2.474], [5.173, 8.167, 9.885], [1.44, 11.337, 9.888], [8.897, 4.994, 9.886], [-0.229, 1.817, 9.887], [6.083, 8.135, 10.221], [2.349, 11.302, 10.226], [9.805, 4.959, 10.225], [0.682, 1.784, 10.221], [4.659, 11.536, 10.176], [2.98, 2.024, 10.178], [8.381, 8.366, 10.177], [-0.746, 5.198, 10.178], [5.018, 10.655, 10.343], [3.345, 1.145, 10.349], [8.743, 7.487, 10.347], [-0.378, 4.322, 10.353]], "held_atoms": [0, 1, 2, 3, 4, 5, 6, 7, 8, 9, 10, 11, 12, 13, 14, 15, 16, 17, 18, 19, 20, 21, 22, 23, 24, 25, 26, 27, 28, 29, 30, 31, 88, 89, 90, 91, 92, 93, 94, 95], "kicked_atoms": [111], "direction_of_the_kick": [0, 0, 1], "moves_of_over_0.2_Å_by_the_end_of_the_trial_at_7.426_eV": {"H 111": [-0.55, 2.41, 2.72]}}, "run_times": ["r²SCAN relaxation in VASP (112 atoms): 807 s on 32 vCPUs (AMD EPYC).", "single point in VASP (r²SCAN), 6 runs (111 to 112 atoms): 66 to 346 s each on 32 vCPUs (AMD EPYC, Intel Xeon).", "single points of a free atom or molecule in VASP, in several spin states (r²SCAN) (1 atoms): 19 s on 16 vCPUs (Intel Xeon).", "a leg of a r²SCAN trajectory in VASP, 5 runs (112 atoms): 646 to 4,600 s each on 32 vCPUs (AMD EPYC).", "single points in VASP (r²SCAN, r²SCAN+rVV10, PBEsol, RPBE), 2 runs (111 to 112 atoms): 338 to 399 s each on 32 vCPUs (AMD EPYC).", "single points of a free atom or molecule in VASP, in several spin states (r²SCAN, r²SCAN+rVV10, PBEsol, RPBE) (1 atoms): 44 s on 16 vCPUs (Intel Xeon).", "r²SCAN single point in VASP, with Bader's charges by critic2 (112 atoms): 136 s on 32 vCPUs (AMD EPYC).", "single points in VASP (r²SCAN, HSE06), 2 runs (111 to 112 atoms): 511 to 858 s each on 32 vCPUs (AMD EPYC).", "single points of a free atom or molecule in VASP, in several spin states (r²SCAN, HSE06) (1 atoms): 64 s on 16 vCPUs (AMD EPYC)."]}